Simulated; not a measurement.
{"formula": "SrV6O11", "space_group": "P6_3/mmc", "property": "a calculation that gave no result", "of": {"calculation": "a slab", "settings": {"faces": 3, "most_electrons": 2100, "hybrid_electrons": 1200, "states": true, "thickness": 12, "hybrid": false}, "face": "(1 0 -1 1)", "cut": "3 of 3"}, "method": {"name": "a slab, for the crystal as relaxed in r²SCAN", "program": "dft"}, "notes": ["Those differ slightly, which adds to the error of any difference between the runs, and can by itself fail a check.", "The remaining notes are on the crystal's structure and ground state.", "Without a U, r²SCAN can turn an insulating oxide or halide with moments into a metal.", "r²SCAN can give a metal moments that are too large, or that the real one lacks, and can choose the wrong order."], "caution": "The crystal's structure or ground state is in some doubt; see the notes after the results.", "structure": {"cell": {"a": 5.785, "c": 13.053}, "sites": [["Sr", "2c", "1/3", "2/3", 0.25], ["V", "2d", "1/3", "2/3", 0.75], ["V", "4e", 0, 0, 0.1475], ["V", "6g", 0.5, 0, 0], ["O", "4f", "1/3", "2/3", 0.5864], ["O", "6h", 0.8495, 0.699, 0.25], ["O", "12k", 0.1721, 0.3442, 0.0811]], "relaxed_in": "r²SCAN", "starting_structure": "a measured one from the Crystallography Open Database"}, "ground_state": {"method": "r²SCAN", "program": "dft", "energy_above_hull_meV_per_atom": 0, "magnetic_order": "ferromagnetic"}, "notes_on_the_results": {"notes": ["The slab of (1 0 -1 1) gave no values. A run needed more time or memory than it was given.", "The remaining notes are on the crystal's structure and ground state.", "The crystal's relaxation began in space group P6_3mc with 36 atoms in the primitive cell, and ended within 0.03 Å of the higher symmetry of space group P6_3/mmc.", "Learned potentials relaxed some other structures of this formula and put them higher, and DFT didn't calculate them, so one may still be lower.", "The V ions lie on a symmetry axis and, by a rough count from the net moment, may have their d level partly filled, and no run started from a Jahn–Teller distortion that alternates from ion to ion. So r²SCAN could have missed a gap that needs such a distortion, or an order of the orbitals or charges."]}, "run_times": {"this_calculation": ["The learned potential PET-OMat, first guess at the structure, which DFT may not use (36 atoms): 9 s on 4 vCPUs (Intel Xeon).", "The learned potential PET-OMat, screening and relaxations of candidate slabs, 6 runs: from 8 s (at most 96 atoms) to 6.8 min (at most 163 atoms, 7 faces) on 16 vCPUs (AMD EPYC), summing to 16 min.", "r²SCAN relaxation in a fixed cell, 3 runs (spin-polarised, cell with vacuum): from 77 s (36 atoms, 49 k-points, 8 steps) to 20 min (108 atoms, 21 k-points, 14 steps) on 16 vCPUs (AMD EPYC), summing to 34 min.", "r²SCAN single point, 3 runs (36 atoms, spin-polarised): from 73 s (100 k-points, cell with vacuum) to 6.0 min (650 k-points) on 16 vCPUs (AMD EPYC), summing to 8.4 min.", "r²SCAN single point, 3 runs (108 atoms, spin-polarised, cell with vacuum): from 6.9 min to 12 min (both of those: 50 k-points) on 32 vCPUs (AMD EPYC), summing to 27 min.", "r²SCAN relaxation in a fixed cell, unfinished, 2 runs (108 atoms, 21 k-points, spin-polarised, cell with vacuum): 8.3 h each on 16 vCPUs (AMD EPYC).", "r²SCAN relaxation in a fixed cell (108 atoms, 21 k-points, spin-polarised, cell with vacuum, 16 steps): 8.1 h on 16 vCPUs (AMD EPYC).", "r²SCAN single point (36 atoms, 560 k-points, spin-polarised): 48 min on 16 vCPUs (AMD EPYC).", "Together these used 440 vCPU-hours."]}}